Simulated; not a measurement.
{"formula": "SrAg4Sb2", "space_group": "R-3m", "property": "orbital make-up of the electronic states", "method": {"name": "r²SCAN, with Löwdin's projections of the states", "program": "our DFT code", "known_error": "In our tests on 61 crystals, our DFT code and VASP agreed within 0.05 eV on a centre and 1 point on a share nine times in ten, but another choice of orbitals often changes a share by 10 to 60% of itself, and typically moves a centre by 0.1 eV, or by 0.3 for an early metal's d and 0.7 for a metal's p."}, "notes": ["Our DFT code projects the states on free atoms' orbitals, made orthogonal by Löwdin's method, and our own script averages over energy, so counts and shares are approximate.", "A shell's centre is the mean energy of the middle 80% of its filled states, over all its element's atoms, and its marks are the means around their 10% and 90% points. Its count includes its share of the bonds, so a formally empty shell has one too.", "Energies are from the Fermi level, and states are counted down to −12 eV, or −17 for Sb 5s and Sb 5p. A shell may have gaps between its marks, so its centre is a mean and needn't be a level. Weight in a distant band can pull a mark far out, and the centre too.", "Densities of states are of both spins, and are converged to about 5%, except beside narrow peaks and in dips. Those at the Fermi level are averaged over about 0.1 eV, so beside a steep edge they take in its tail.", "The rest of the states lies in shells that aren't named, such as most elements' outer s, or in no orbital, as between the atoms. Most metals' empty p shells aren't projected on, so their neighbours' counts and shares take in part of that weight.", "The empty d shell of Sr is projected on for the shares, and not for the counts.", "The d shell of Sr is wide enough to take in part of the neighbours' states, so its weight at the Fermi level can be too high.", "These states are calculated without spin–orbit coupling, which would split Sb 5p."], "values": {"filled_shells": {"Ag 4d": {"electrons_per_atom": 9.9, "centre_eV": -5.11, "lower_mark_eV": -6.1, "upper_mark_eV": -4.0}, "Sb 5s": {"electrons_per_atom": 1.7, "centre_eV": -9.81, "lower_mark_eV": -10.6, "upper_mark_eV": -4.7}, "Sb 5p": {"electrons_per_atom": 4.4, "centre_eV": -2.92, "lower_mark_eV": -6.0, "upper_mark_eV": -0.9}}, "states_at_the_fermi_level_per_eV_per_atom": 0.12, "mean_states_per_eV_per_atom_in_ranges_from_the_fermi_level": {"−1.5 to 0 eV": 0.28, "−0.3 to 0 eV": 0.093, "0 to 0.3 eV": 0.15, "0 to 1.5 eV": 0.25}, "shares_at_the_fermi_level_percent": {"Sb 5p": 34, "Sr 4d": 26, "Ag 4d": 8, "Sb 5s": 1, "the rest": 31}, "states_at_the_fermi_level_per_eV_per_atom_of_its_element": {"Sr 4d": 0.23, "Ag 4d": 0.017, "Sb 5s": 0.006, "Sb 5p": 0.15}}, "structure": {"cell": {"a": 4.747, "c": 25.348}, "sites": [["Sr", "3a", 0, 0, 0], ["Ag", "6c", 0, 0, 0.143], ["Ag", "6c", 0, 0, 0.436], ["Sb", "6c", 0, 0, 0.2548]], "relaxed_in": "r²SCAN", "starting_structure": "a measured one from the Crystallography Open Database"}, "ground_state": {"method": "r²SCAN", "program": "our DFT code", "energy_above_hull_meV_per_atom": 14, "magnetic_order": "none"}, "notes_on_the_results": {"notes": ["Within 1.5 eV of the Fermi level the density of states, per eV and atom and averaged over about 0.1 eV, is highest (0.57) at the upper end of that range. Within 1.5 eV of the Fermi level it is lowest (0.084) at −0.25 eV."]}, "run_times": {"this_property": ["Our DFT code, r²SCAN single point with density of states, 2 runs (7 atoms, 9×9×9 k-mesh, 16×16×16 k-mesh for the density of states): 21 to 29 s each on 16 vCPUs (AMD EPYC).", "Of these, the runs added for the analysis of the shells (methods run: r²SCAN) used 7.7 vCPU-minutes.", "Of these, the runs added for the analysis of the Fermi level (methods run: r²SCAN) used 5.6 vCPU-minutes.", "A calculation may also rest on runs that weren't added for it."]}}